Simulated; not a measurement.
{"formula": "BaGa2Ge2O8", "space_group": "P2_1/c", "property": "point defect", "of": {"defect": "Sb on Ge's site", "site": ["Ge", "4e", 0.4386, 0.6961, 0.065]}, "method": {"name": "r²SCAN supercell at one k-point, searched from several starting structures in PBEsol, relaxed in VASP, given its energies by single points in our DFT code, corrected for its size, and set against HSE06's band edges", "program": "VASP 6.6.1 for the supercells' structures, with our DFT code for their energies, our DFT code for the band edges and the permittivity, and pydefect 0.10.1 for the correction", "known_error": "Twenty donors' levels were 0.15 eV from measured ones on average, but the seven deeper than 0.1 eV were 0.4 off and the worst 1.4; formation energies were 0.5 eV off for Schottky and Frenkel pairs, nearly all in halides, and a like calculation of neutral oxygen vacancies was 0.8 eV off. All those tests but the oxygen vacancies' had VASP's energies for the supercells, and not our DFT code's. The cells weren't relaxed again in our DFT code, which would usually change the energies only slightly. A capture's relaxation and emission peak are more sensitive to that."}, "notes": ["The remaining notes are on the crystal's structure and ground state.", "The gap in r²SCAN is typically 20 to 30% too narrow, by our tests."], "caution": "Some of these results are doubtful; see the notes after them.", "structure": {"cell": {"a": 8.794, "b": 9.954, "c": 9.372, "beta": 90.32}, "sites": [["Ba", "4e", 0.2499, 0.0879, 0.1087], ["Ga", "4e", 0.0712, 0.6919, 0.0615], ["Ga", "4e", 0.4328, 0.0798, 0.7288], ["Ge", "4e", 0.0628, 0.0835, 0.7355], ["Ge", "4e", 0.4386, 0.6961, 0.065], ["O", "4e", 0.006, 0.0771, 0.3027], ["O", "4e", 0.0587, 0.6336, 0.6257], ["O", "4e", 0.0629, 0.1916, 0.5898], ["O", "4e", 0.2447, 0.0879, 0.8137], ["O", "4e", 0.2609, 0.6433, 0.0065], ["O", "4e", 0.4297, 0.1906, 0.5746], ["O", "4e", 0.4411, 0.6363, 0.624], ["O", "4e", 0.4928, 0.0896, 0.2992]], "relaxed_in": "r²SCAN", "starting_structure": "a measured one from the Crystallography Open Database"}, "values": {"host_band_gap_eV": 5.32, "stable_charges": [1, 0, -1], "transition_levels": [{"charges": "+1/0", "above_valence_band_eV": 3.66, "below_conduction_band_eV": 1.66}, {"charges": "0/-1", "above_valence_band_eV": 3.67, "below_conduction_band_eV": 1.65}], "formation_energy_with_fermi_level_at_valence_band_top_eV": {"+1": -1.83, "0": 1.82, "-1": 5.49}, "formation_energy_with_fermi_level_in_mid_gap_eV": 0.83, "growth_for_these_energies": {"favours_the_defect": "most", "chemical_potentials_from_elements_at_0_K_eV": {"Sb": 0.0, "Ge": -0.96}, "in_equilibrium_with": ["elemental Sb", "solid Ba₃Ga₁₀GeO₂₀ (structure by analogy)", "solid BaSb₂O₆ from the Materials Project", "solid BaGa₄Sb₂O₁₂ (structure by analogy)"]}, "unpaired_electrons": {"+1": 0, "0": 1, "-1": 0}, "capture_of_a_carrier": {"charge_before": 0, "captures": "hole", "zero_phonon_line_eV": 3.66, "relaxation_energy_eV": 1.75, "mean_phonon_energy_meV": 52, "huang_rhys_factor": 33.7, "classical_barrier_to_nonradiative_capture_eV": 0.52, "emission_peak_if_radiative_eV": 1.91, "emission_width_at_300_K_eV": 0.81}}, "ground_state": {"method": "r²SCAN", "program": "our DFT code", "energy_above_hull_meV_per_atom": 0, "magnetic_order": "none"}, "notes_on_the_results": {"notes": ["Charges from +1 to −1 were calculated, in a supercell of 104 atoms whose images lie 12.8 Å apart. There, at one mean-value k-point, away from Γ, VASP relaxed 13 defect structures with PBEsol, and then, with r²SCAN, the best at each charge that the defect held. A relaxation stops, often at its first step in the second functional, once it is predicted to gain under 4 meV more in the first or 8 meV in the second, and that gain is counted. One that runs out of steps may have up to 50 meV left. The size correction (after Kumagai and Oba) uses a static permittivity of 7.1 to 7.3 by axis. Of two sites it is on the one that is lowest at a charge of +1, by 0.09 eV in PBEsol. Its other charges were started only there, and on another site its levels may differ.", "Aligned by the mean electrostatic potential, HSE06's valence-band top lies 0.83 eV below r²SCAN's, and its conduction-band bottom 0.38 eV above r²SCAN's, whose gap is 4.11 eV with the supercell's settings. Unless it is said below, a deep level stays put while those edges move, so its depth changes by that edge's shift.", "The formation energies and levels are from single points in our DFT code with r²SCAN, at the same k-point, on the structures that VASP relaxed: the perfect cell's and the defect's at charges of +1, 0 and −1. The elements' energies are our DFT code's too, as the chemical potentials are. The structures, the spins, the orbitals that decide which states count and the relaxation that follows a capture are VASP's. So are r²SCAN's own gap and band edges above, and the energy by which the perfect crystal traps a carrier, which therefore compares only roughly with the energies here.", "At a charge of +1, it has 4 O at 1.88 Å, where Ge had 4 O at 1.73 to 1.76 Å. At a charge of 0, with one unpaired electron and 94% of the atoms' spin on three O and one Sb, it has 4 O at 1.93 to 1.99 Å, where Ge had 4 O at 1.73 to 1.76 Å, and lies 0.3 Å off the site. At a charge of −1, it has 3 O at 1.98 Å, where Ge had 4 O at 1.73 to 1.76 Å (of which 1 O is now 2.49 Å away), and lies 0.4 Å off the site, and one O atom has moved 1.5 Å off its site.", "At a charge of 0 the defect can capture a hole from the valence-band top, which frees 3.66 eV. The atoms then move, by 5.5 amu^½ Å in mass-weighted distance, and give 1.75 eV to phonons, so the emission peaks at 1.91 eV. Of that relaxation, 0.33 eV is the correction for the cell's size, mostly for the ions' polarisation beyond it. The motion and its forces are only those within the cell. By the forces that set off that motion, the phonons' mean energy is 52 meV, and so the Huang–Rhys factor is 34. That makes the band 0.71 eV wide at half its height in the cold, and 0.81 eV at 300 K. The two states' parabolas cross 0.52 eV up, which is the classical barrier to capture without light. Any error in HSE06's gap passes into these energies. Stiff modes rule the phonons' mean energy, so the Huang–Rhys factor is a lower bound. The hole is taken from its band's edge, though by this method it first traps itself in this crystal, by 0.92 eV, which would lower the zero-phonon line by as much. In our tests in GaN, this method's emission peaks were 0.15 to 0.9 eV too low.", "O₂ is taken as no richer than at 1000 K and 1 bar, and all else is at 0 K. With the Fermi level less than 1.83 eV above the valence-band top its energy is below zero, so it would form until it had pushed the Fermi level back.", "The charge 0 is stable by only 0.01 eV, which is within this method's error, so it may not be stable at all. Only the nearest neighbours are listed, so longer bonds may be left out. HSE06 often makes so wide a gap too narrow, by a few tenths of an eV or, in the widest, by over 2 eV, so levels may lie further from one edge or both than is given, and one just inside the true gap may be missed. The edges' error also passes into the formation energies of charged states, and of those with a shallow or localised carrier.", "The remaining notes are on the crystal's structure and ground state.", "An estimate puts this formula's other structure higher. It rests on a stored DFT result in our DFT code's r²SCAN+rVV10, shifted by a fit to the scale of our DFT code's r²SCAN. Only the shift depends on a structure that a learned potential relaxed."]}, "run_times": {"this_property": ["Our DFT code, r²SCAN single point (52 atoms, 16 k-points): 18 s on 16 vCPUs (AMD EPYC).", "Our DFT code, r²SCAN single point, 4 runs (104 atoms, 1 k-point): from 32 s (charged cell) to 4.3 min (spin-polarised) on 4 vCPUs (Intel Xeon), summing to 6.8 min.", "Our DFT code, HSE06 single point with band energies (52 atoms, 8 k-points, bands at 1 k-point): 3.6 min on 32 vCPUs (AMD EPYC).", "Our DFT code, r²SCAN single point with band energies (52 atoms, 24 k-points, bands at 4 k-points): 23 s on 16 vCPUs (AMD EPYC).", "Our DFT code, r²SCAN DFPT Γ-point phonons, permittivity and Born charges with their ground state (52 atoms, 16 k-points, further k-points of its own for the field's response): 4.8 min on 16 vCPUs (AMD EPYC).", "pydefect, finite-size charge corrections, 14 runs: 2 to 3 s each on 4 vCPUs (AMD EPYC), summing to 33 s.", "Its runs, timed or not, include those on the perfect crystal, and any on an element, but not those behind its hull of competing phases."]}}